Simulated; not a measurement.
{"formula": "Pt2Cu3Zn", "space_group": "Cmmm", "property": "optical response and colour of a metal", "method": {"name": "r²SCAN", "program": "dft", "known_error": "In our tests on 21 metals, its reflectance near 633 nm missed the measured one by 4 percentage points in the median, but by 19 to 28 in copper, TiN and AuAl₂, and in an earlier test by 38 in VN."}, "notes": ["The spectrum is that of independent particles, without local fields or spin–orbit coupling. The free electrons' damping isn't calculated, but taken as 0.1 eV. The transitions between bands are smeared by 0.1 eV, and their lifetimes, which would smooth peaks and dips, are left out.", "A reflectance is a flat surface's at normal incidence, and the colour is that of its mirror reflection in daylight. They and ε are means over polarisations. The film is free-standing and has that mean ε, and the sunlight is AM1.5G. The sphere is far smaller than the wavelength, and a value for a range is a mean over photon energy.", "r²SCAN puts the filled d bands of Cu too high, so any transitions from them begin too low, in a true metal by some tenths of an eV.", "The lowest plasmon is taken as the first energy at which ε₁ rises through zero with an ε₂ under 2, or under 5 if that zero is sharp."], "structure": {"cell": {"a": 3.754, "b": 11.242, "c": 3.729}, "sites": [["Pt", "4i", 0, 0.3404, 0], ["Cu", "2c", 0.5, 0, 0.5], ["Cu", "4j", 0, 0.1681, 0.5], ["Zn", "2a", 0, 0, 0]], "relaxed_in": "r²SCAN", "starting_structure": "a calculated one from the Alexandria database"}, "values": {"unscreened_plasma_energy_of_free_electrons_eV": 6.14, "least_unscreened_plasma_energy_over_polarisations_eV": 5.98, "polarisation_of_plasmon_and_onset": "none, as they are those of the mean ε", "lowest_plasmon_eV": null, "interband_onset_eV": null, "reflectance_percent": {"450 nm": 56, "550 nm": 61, "633 nm": 62, "650 nm": 63}, "permittivity_at_633_nm": {"ε1": -7.9, "ε2": 19}, "interband_ε2": {"0.5 eV": 36, "0.75 eV": 33, "1 eV": 31, "1.25 eV": 32, "1.5 eV": 25, "2 eV": 19, "3 eV": 11, "5 eV": 5.8}, "plasmonic_quality_−ε1/ε2_at_633_nm": 0.41, "colour_CIELAB": {"L*": 82, "a*": 0, "b*": 4, "C*": 4}, "sunlight_absorbed_by_an_opaque_piece_percent": 34, "daylight_through_a_10_nm_film_percent": 24, "width_of_hyperbolic_range_eV": 0.0, "absorption_of_a_small_sphere_in_water_um2_per_um3": {"400 to 700 nm": 18, "700 to 1350 nm": 4.5}, "mean_interband_ε2_from_800_to_2500_nm": 31}, "ground_state": {"method": "r²SCAN", "program": "dft", "energy_above_hull_meV_per_atom": 41, "magnetic_order": "none"}, "notes_on_the_results": {"notes": ["The free electrons' plasma energy is 6.14 eV (6.0 along a, 6.0 along b and 6.4 along c). The mean ε₁ first rises through zero at 5.28 eV, but with an ε₂ of 5.4 that is too damped to count as a plasmon. The mean ε has no plasmon up to 24 eV.", "The mean ε₂ of the transitions between bands is already over 1 at 0.3 eV, the lowest energy that is looked at, so no onset is given.", "At 633 nm, depending on the polarisation, it reflects 64% along a, 61% along b and 63% along c, a contrast of 3 points.", "The absorption of a small sphere of it in water has no strong, clear peak between 0.5 and 5 eV, but rises to 75 μm² per μm³ by 5 eV. The sphere's plasmon needs ε₁ near −3.5 and a small ε₂.", "From 7.06 eV to 8 eV, the highest that is looked at, ε₁ is negative for one polarisation and positive for another, and that is the widest of several such stretches. But to count as hyperbolic it has to be larger in size than ε₂ in both, and no such range is 0.05 eV wide. Within that stretch it comes nearest at 7.48 eV, where ε is −0.29 + 3.9i along a, −0.09 + 3.7i along b and 0.22 + 4.2i along c."]}, "run_times": {"this_property": ["r²SCAN single point with independent-particle optics (6 atoms, 756 k-points, 378-point k-mesh for the optics, 90 bands, k·p interpolation between the k-points): 83 s on 4 vCPUs (AMD EPYC)."]}}